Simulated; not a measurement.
{"formula": "Y6Au5Ga", "space_group": "Immm", "property": "plasma frequency and Fermi velocity", "method": {"name": "r²SCAN", "program": "The DFT code and BoltzTraP2 26.3.1", "known_error": "In our tests on 28 metals, its plasma frequencies missed the measured ones by 13% in the median and were mostly too high, most of all in the magnets Fe and FeSn, at 1.7 and 2.6 times the measured."}, "notes": ["BoltzTraP2 interpolated the bands from 6084 irreducible k-points. The sums over the Fermi surface are at 300 K, without spin–orbit coupling. The plasma frequency is Drude's, unscreened. All electrons are taken to have one mean free path λ, which isn't calculated. Correlations that make electrons heavier are left out."], "structure": {"cell": {"a": 5.062, "b": 7.207, "c": 15.183}, "sites": [["Y", "4g", 0, 0.2474, 0], ["Y", "8l", 0, 0.2509, 0.3326], ["Au", "2b", 0, 0.5, 0.5], ["Au", "4i", 0, 0, 0.1667], ["Au", "4j", 0.5, 0, 0.3391], ["Ga", "2c", 0.5, 0.5, 0]], "relaxed_in": "r²SCAN", "starting_structure": "a calculated one from the Alexandria database"}, "values": {"plasma_frequency_eV": 3.98, "rms_fermi_velocity_1e5_m_per_s": 5.22, "resistivity_times_mean_free_path_1e-16_ohm_m2": 17.1, "lowest_plasma_frequency_eV": 3.84, "highest_plasma_frequency_eV": 4.13, "resistivity_times_mean_free_path_along_best_axis_1e-16_ohm_m2": 16.0, "resistivity_times_mean_free_path_along_worst_axis_1e-16_ohm_m2": 17.9}, "ground_state": {"method": "r²SCAN", "program": "dft", "energy_above_hull_meV_per_atom": 54, "magnetic_order": "none"}, "notes_on_the_results": {"notes": ["The plasma frequency is 4.13 eV along a, 3.96 along c and 3.84 along b, with a root mean square of 3.98. On their own k-mesh, these sums have 0.51 states per eV and atom at the Fermi level.", "The resistivity times λ is 16.0 × 10⁻¹⁶ Ω m² along a, 17.6 along b and 17.9 along c, with a harmonic mean of 17.1."]}, "run_times": {"this_property": ["r²SCAN single point with band energies, 18 runs (12 atoms, 160 k-points): from 10 s (bands at 50 k-points) to 54 s (bands at 903 k-points) on 16 vCPUs (AMD EPYC), summing to 10 min.", "BoltzTraP2, band interpolation and Boltzmann transport, 5 runs (12 atoms, 8 bands): from 4 s (50 irreducible k-points) to 33 s (2,236 irreducible k-points) on 4 vCPUs (AMD EPYC), summing to 56 s.", "BoltzTraP2, band interpolation and Boltzmann transport (12 atoms, 8 bands, 6,084 irreducible k-points): 1.9 min on 32 vCPUs (Intel Xeon).", "Together these used 3.8 vCPU-hours."]}}